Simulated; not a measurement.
{"formula": "LaIn2SnTe4", "space_group": "P2/m", "property": "plasma frequency and Fermi velocity", "method": {"name": "r²SCAN+rVV10", "program": "The DFT code and BoltzTraP2 26.3.1", "known_error": "In our tests on 28 metals, its plasma frequencies missed the measured ones by 13% in the median and were mostly too high, most of all in the magnets Fe and FeSn, at 1.7 and 2.6 times the measured."}, "notes": ["BoltzTraP2 interpolated the bands from 1584 irreducible k-points. The sums over the Fermi surface are at 300 K, without spin–orbit coupling. The plasma frequency is Drude's, unscreened. All electrons are taken to have one mean free path λ, which isn't calculated. Correlations that make electrons heavier are left out."], "values": {"plasma_frequency_eV": 2.33, "rms_fermi_velocity_1e5_m_per_s": 3.52, "resistivity_times_mean_free_path_1e-16_ohm_m2": 36.8, "lowest_plasma_frequency_eV": 1.74, "highest_plasma_frequency_eV": 2.59, "resistivity_times_mean_free_path_along_best_axis_1e-16_ohm_m2": 32.5, "resistivity_times_mean_free_path_along_worst_axis_1e-16_ohm_m2": 48.0}, "structure": {"cell": {"a": 7.899, "b": 4.46, "c": 7.996, "beta": 108.94}, "sites": [["La", "1a", 0, 0, 0], ["In", "1f", 0, 0.5, 0.5], ["In", "1g", 0.5, 0, 0.5], ["Sn", "1e", 0.5, 0.5, 0], ["Te", "2m", 0.2493, 0, 0.7521], ["Te", "2n", 0.2492, 0.5, 0.2457]], "relaxed_in": "r²SCAN+rVV10", "starting_structure": "a calculated one from the Alexandria database"}, "ground_state": {"method": "r²SCAN+rVV10", "program": "dft", "energy_above_hull_meV_per_atom": 114, "magnetic_order": "none"}, "notes_on_the_results": {"notes": ["The plasma frequency is 2.59 eV along b, 2.57 at 6° from [101] and 1.74 at 6° from [10−1], with a root mean square of 2.33. On their own k-mesh, these sums have 0.56 states per eV and atom at the Fermi level.", "The resistivity times λ is 32.5 × 10⁻¹⁶ Ω m² along b, 33.5 at 14° from [101] and 48.0 at 15° from [10−1], with a harmonic mean of 36.8."]}, "run_times": {"this_property": ["r²SCAN+rVV10 single point with band energies, 7 runs (8 atoms, 168 k-points): from 11 s (bands at 88 k-points) to 62 s (bands at 1,584 k-points) on 16 vCPUs, summing to 2.4 min.", "BoltzTraP2, band interpolation and Boltzmann transport, 4 runs (8 atoms, 3 bands): from 3 s (88 irreducible k-points) to 16 s (1,584 irreducible k-points) on 4 vCPUs (AMD EPYC), summing to 28 s.", "Together these used 40 vCPU-minutes."]}}